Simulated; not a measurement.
{"formula": "CaMg30VO32", "space_group": "P4/mmm", "property": "relaxed structure and formation energy", "method": {"name": "r²SCAN+U (U = 1 eV on V)", "program": "dft", "known_error": "On oxides and halides with a U in our tests, it missed measured formation enthalpies by 0.03 eV per atom and volumes by 1% on average. Its competing phases and elements may have used any of our builds. Put on one zero, their energies agreed within 0.13 meV per atom in nine of ten, but about one magnetic run in fifty ended in another state."}, "notes": ["A learned potential took the relaxation's first steps, and DFT finished it. No distortion of lower symmetry was looked for, except any that an order of spins or orbitals brings, so the crystal may be unstable against one.", "The hull is built from a list of measured and predicted phases of these elements, in the same method. Most of those were relaxed by a learned potential and then loosely by DFT, which in a few left the potential's cell as it was.", "The energies of the metals with a U, and of O₂, F₂ and Cl₂, each have a shift that is fitted to measured formation enthalpies.", "A label such as Mg1 counts that element's sites, in the structure's order.", "The formation energy is relative to fcc Ca, hcp Mg, V's fitted energy and O₂'s fitted energy.", "In our tests on oxides, the gap in r²SCAN with a U missed measured ones by 0.5 eV on average, and was about as often too wide as too narrow.", "r²SCAN+U can choose the wrong magnetic order, or give one to a crystal that really has none."], "caution": "Some of these results are doubtful; see the notes after them.", "values": {"formation_energy_eV_per_atom": -3.008, "energy_above_hull_meV_per_atom": 20, "band_gap_eV": 2.52, "density_g_per_cm3": 3.65, "volume_Å3_per_atom": 9.48, "magnetic_order": "ferromagnetic", "kind_of_order_is_decided_in_this_method": false, "net_moment_μB_per_formula_unit": 3.0, "dimensions_of_bonding": 3, "is_polar": false, "nearest_neighbours_Å": {"Mg–O": 2.01, "V–O": 2.14, "Ca–O": 2.22}, "neighbours": {"Ca": "6 O at 2.22 Å [CaO₆ octahedron]", "Mg1, Mg2, Mg3 and Mg4": "6 O at 2.01 to 2.14 Å [MgO₆ octahedron]", "Mg5, Mg6, Mg7 and Mg8": "6 O at 2.09 to 2.14 Å [MgO₆ octahedron, angles 87 to 94°]", "V": "6 O (4 at 2.14 and 2 at 2.15 Å) [VO₆ octahedron]", "O1 and O4": "5 Mg at 2.01 to 2.14 Å and 1 Ca at 2.22 Å", "O2 and O6": "5 Mg at 2.08 to 2.12 Å and 1 V at 2.14 to 2.15 Å", "O3, O5, O7 and O8": "6 Mg at 2.09 to 2.14 Å"}, "shortest_distances_of_other_pairs_Å": {"Mg–Mg": 2.96, "Mg–V": 2.96, "Ca–Mg": 3.02}, "lowest_mixture_of_other_formulas": [{"formula": "MgO", "space_group": "Fm-3m", "share_of_atoms": 0.938, "formation_energy_eV_per_atom": -3.047, "structure_is_from": "the Materials Project"}, {"formula": "CaV2O4", "space_group": "P2_1/c", "share_of_atoms": 0.036, "formation_energy_eV_per_atom": -2.81, "structure_is_from": "the Materials Project"}, {"formula": "CaO", "space_group": "Fm-3m", "share_of_atoms": 0.021, "formation_energy_eV_per_atom": -3.293, "structure_is_from": "the Materials Project"}, {"formula": "V", "share_of_atoms": 0.005}], "energy_above_that_mixture_meV_per_atom": 20}, "structure": {"cell": {"a": 8.466, "c": 8.464}, "sites": [["Ca", "1a", 0, 0, 0], ["Mg", "1b", 0, 0, 0.5], ["Mg", "1d", 0.5, 0.5, 0.5], ["Mg", "2e", 0, 0.5, 0.5], ["Mg", "2f", 0, 0.5, 0], ["Mg", "4j", 0.2526, 0.2526, 0], ["Mg", "4k", 0.2503, 0.2503, 0.5], ["Mg", "8s", 0.2531, 0, 0.253], ["Mg", "8t", 0.2498, 0.5, 0.2507], ["V", "1c", 0.5, 0.5, 0], ["O", "2g", 0, 0, 0.2627], ["O", "2h", 0.5, 0.5, 0.2546], ["O", "4i", 0, 0.5, 0.2527], ["O", "4l", 0.2623, 0, 0], ["O", "4m", 0.252, 0, 0.5], ["O", "4n", 0.2473, 0.5, 0], ["O", "4o", 0.2502, 0.5, 0.5], ["O", "8r", 0.2501, 0.2501, 0.2498]], "relaxed_in": "r²SCAN+U (U = 1 eV on V)", "before_relaxation": {"source": "a calculated one from the Materials Project", "space_group": "P4/mmm", "cell": {"a": 8.574, "c": 8.571}, "sites": [["Ca", "1a", 0, 0, 0], ["Mg", "1b", 0, 0, 0.5], ["Mg", "1d", 0.5, 0.5, 0.5], ["Mg", "2e", 0, 0.5, 0.5], ["Mg", "2f", 0, 0.5, 0], ["Mg", "4j", 0.2527, 0.2527, 0], ["Mg", "4k", 0.2503, 0.2503, 0.5], ["Mg", "8s", 0.2531, 0, 0.2529], ["Mg", "8t", 0.2499, 0.5, 0.2505], ["V", "1c", 0.5, 0.5, 0], ["O", "2g", 0, 0, 0.2624], ["O", "2h", 0.5, 0.5, 0.2549], ["O", "4i", 0, 0.5, 0.2525], ["O", "4l", 0.2621, 0, 0], ["O", "4m", 0.2521, 0, 0.5], ["O", "4n", 0.2471, 0.5, 0], ["O", "4o", 0.2503, 0.5, 0.5], ["O", "8r", 0.2501, 0.2501, 0.2497]]}}, "notes_on_the_results": {"notes": ["Through its 6 O, Ca shares edges with 12 Mg, and corners with 6 Mg. Through its 6 O, each Mg shares edges with 0 to 1 Ca, 10 to 12 Mg and 0 to 1 V, and corners with 0 to 2 Ca, 2 to 6 Mg (Mg–O–Mg 176 to 180°) and 0 to 2 V. Through its 6 O, V shares edges with 12 Mg, and corners with 6 Mg.", "The lowest calculated mixture of competing phases rests on the fitted energy of V, with which that metal's compounds are usually off by 0.1 eV for each of its atoms, and seldom by over 0.3. Alloys and other metal-rich compounds of V are left out in r²SCAN+U, and one of them might lower the mixture.", "The magnetic order is undecided, since the lowest states are too close to rank with confidence. The spins lie 8.5 Å or more apart and hardly couple, so they would be paramagnetic at all but the lowest temperatures.", "Occupations of the d shells' natural orbitals, out of 1 for each spin, with U = 1 eV on V: V, majority 0.99 × 3, 0.16 × 2 and minority 0.14, 0.13, 0.05 × 3.", "Whether the band gap is direct is left open, since the calculated cell is nearly 32 copies of a smaller one, whose bands it folds together."]}, "run_times": {"relaxation_and_ground_state": ["The learned potential PET-OMat, first guess at the structure, which DFT may not use (64 atoms): 8 s on 4 vCPUs (Intel Xeon).", "r²SCAN+U single point, 11 runs (spin-polarised): from 9 s (64 atoms, 3×3×3 k-mesh, light settings) to 2.0 min (128 atoms, 4×4×4 k-mesh) on 16 vCPUs, summing to 6.2 min.", "r²SCAN+U relaxation (64 atoms, 3×3×3 k-mesh, spin-polarised, 4 steps): 26 s on 16 vCPUs (Intel Xeon).", "r²SCAN+U single point (64 atoms, 3×3×3 k-mesh, light settings): 79 s on 4 vCPUs (Intel Xeon).", "r²SCAN+U single point with band energies, 2 runs (64 atoms, 128 k-points, spin-polarised): 59 s (bands at 24 k-points) and 88 s (bands at 52 k-points) on 16 vCPUs (AMD EPYC).", "Together these used 2.5 vCPU-hours."]}}